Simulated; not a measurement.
{"formula": "ScF3", "space_group": "Pm-3m", "property": "the electronic and static permittivities, Born charges and optical vibrations at Γ", "method": {"name": "the dielectric response, starting from the crystal as relaxed in r²SCANh", "program": "our DFT code", "run_in": "r²SCANh", "as_run": ["Our DFT code calculated the response to a field and the vibrations at Γ by perturbation theory in r²SCANh, for the relaxed crystal."], "by_quantity": ["birefringence: r²SCANh, of the electrons alone, at long wavelengths; in size", "refractive index: r²SCANh, of the electrons alone, at long wavelengths"], "in_general": "Perturbation theory gives the electronic permittivity and, except in most magnets, the Born charges. Where it can't take the ground state's functional, another stands in. Harmonic vibrations give the ions' part. Against measurements, r²SCAN's electronic permittivity was typically 5% off (HSE06's 2%), at worst 31% high or 66% low, and the top frequency 3%. Across 120 crystals, r²SCAN's static permittivity was typically 4% off below 20, and 21% above. Our DFT code gives the electrons' response and force constants. A repeat uses VASP. Our own scripts take slopes where runs give only forces or Berry phases, impose symmetry and sum rules, find the modes, and apply Gonze and Lee's formulas."}, "notes": ["Our DFT code calculated the response to a field and the vibrations at Γ by perturbation theory in r²SCANh, for the relaxed crystal."], "values": {"electronic_permittivity": 2.05, "static_permittivity": 7.0, "refractive_index": 1.432, "birefringence": 0, "lowest_optical_vibration_at_Γ_in_cm⁻¹": 136, "highest_vibration_at_Γ_without_the_longitudinal_shift_in_cm⁻¹": 476, "highest_vibration_at_Γ_with_the_longitudinal_shift_in_cm⁻¹": 677}, "structure": {"cell": {"a": 4.024}, "sites": [["Sc", "1a", 0, 0, 0], ["F", "3d", 0.5, 0, 0]], "relaxed_in": "r²SCANh", "starting_structure": "a measured one from the Crystallography Open Database"}, "notes_on_the_results": {"notes": ["Electronic permittivity ε∞, with the ions held: 2.05. Well below the gap and above the vibrations, the mean gives a refractive index of 1.432.", "Born charges in e, as means over directions: Sc +3.84, F −1.28 (principal values −2.51, −0.66 and −0.66).", "Static permittivity, with the ions free and the cell held: 6.96. Of the 4.90 that the ions add to the mean, 3.12 comes from the vibration at 203 cm⁻¹ (kinetic energy 64% F and 36% Sc) and 1.78 from that at 476 cm⁻¹ (80% F and 20% Sc). The polar vibrations' mean frequency, weighted by what each adds and taken over inverse squares, is 242 cm⁻¹.", "Optical vibrations at Γ, without the longitudinal shift, in cm⁻¹: 136 (×3), 203* (×3), 476* (×3). Those marked * are infrared-active. The lowest one's kinetic energy is 100% F, and the highest one's 80% F and 20% Sc. With the field that a long polar wave brings, the highest frequency in any direction is 677 cm⁻¹, and that vibration's kinetic energy is 64% F and 36% Sc."]}, "run_times": {"this_calculation": ["Our DFT code, r²SCANh DFPT Γ-point phonons with their ground state (4 atoms, 128 k-points): 66 s on 16 vCPUs (Intel Xeon).", "Our DFT code, r²SCANh single point (4 atoms, 54 k-points): 5 s on 16 vCPUs (Intel Xeon).", "Our DFT code, r²SCANh DFPT permittivity and Born charges with their ground state (4 atoms, 54 k-points): 8 s on 16 vCPUs (AMD EPYC).", "Together these used 21 vCPU-minutes."]}}